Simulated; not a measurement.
{"formula": "Ba5Ta2O10", "space_group": "Cmc2_1", "property": "band gap under pressure", "method": {"name": "r²SCAN, from cells of slightly less and more volume with the shape and atoms relaxed, at 0 K", "program": "dft", "known_error": "In our tests of r²SCAN on nine mostly stiff crystals without moments, the gap's dE/d ln V was on average 1.0 eV from the measured one and its dE/dP 7 meV per GPa, though a soft crystal's error per GPa can be many times that."}, "notes": ["The slopes leave out spin–orbit coupling, which can change them.", "The remaining notes are on the crystal's structure and ground state.", "In a wide-gap oxide of Ti, V, Nb, Ta, Mo or W, the gap in r²SCAN is typically 0 to 15% below the measured edge of absorption, by our tests."], "caution": "Some of these results are doubtful; see the notes after them.", "values": {"gap_slope_with_pressure_meV_per_GPa": -45.8, "gap_slope_with_log_volume_eV": 3.25, "least_direct_gap_slope_with_log_volume_eV": 2.65, "hydrostatic_bulk_modulus_GPa": 70.8}, "structure": {"cell": {"a": 6.058, "b": 10.594, "c": 18.192}, "sites": [["Ba", "4a", 0, -0.0014, 0], ["Ba", "4a", 0, 0.0067, 0.2686], ["Ba", "4a", 0, 0.3138, 0.1122], ["Ba", "4a", 0, 0.3256, 0.8854], ["Ba", "4a", 0, 0.3442, 0.6567], ["Ta", "4a", 0, 0.3328, 0.4637], ["Ta", "4a", 0, 0.3434, 0.3033], ["O", "4a", 0, 0.0718, 0.1334], ["O", "4a", 0, 0.1941, 0.3734], ["O", "4a", 0, 0.475, 0.5259], ["O", "4a", 0, 0.4863, 0.7651], ["O", "8b", 0.2198, 0.4078, 0.3882], ["O", "8b", 0.2299, 0.2368, 0.5094], ["O", "8b", 0.2389, 0.2851, 0.2451]], "relaxed_in": "r²SCAN", "starting_structure": "a guess, made by putting other elements into another crystal's structure, and relaxing or resizing it with learned potentials"}, "ground_state": {"method": "r²SCAN", "program": "dft", "energy_above_hull_meV_per_atom": 5, "band_gap_eV": 3.44, "band_gap_with_spin_orbit_eV": 3.43, "magnetic_order": "none"}, "notes_on_the_results": {"notes": ["With 2% less and more volume (steps of 0.02 in ln V), and the shape and atoms relaxed, the pressure changes by +1.49 and −1.34 GPa, which is a bulk modulus of 70.8 GPa. Each 1% of volume changes a by 0.37%, b by 0.49% and c by 0.13%.", "The r²SCAN gap changes by −65 meV when squeezed and by +65 meV when stretched, so dE/d ln V is 3.25 eV and dE/dP is −45.8 meV per GPa.", "The least direct gap changes by −53 meV when squeezed and by +53 meV when stretched, so its dE/d ln V is 2.65 eV and its dE/dP is −37.4 meV per GPa.", "Its elastic constants didn't settle whether the structure is mechanically stable, and these results are for it with its symmetry kept."]}, "run_times": {"this_property": ["r²SCAN relaxation in a fixed cell, 6 runs (34 atoms, 72 k-points): from 53 s to 95 s (both of those: 4 steps) on 16 vCPUs, summing to 7.4 min.", "r²SCAN single point with band energies, 3 runs (34 atoms, 24 k-points, bands at 32 k-points): 27 to 33 s each on 16 vCPUs (AMD EPYC), summing to 90 s.", "Together these used 2.4 vCPU-hours."]}}